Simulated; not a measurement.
{"formula": "TlSrFe2Cl8", "space_group": "C2/m", "property": "relaxed structure and formation energy", "method": {"name": "r²SCAN+U+rVV10 (U = 2.5 eV on Fe)", "program": "our DFT code", "known_error": "On oxides and halides with a U in our tests, it missed measured formation enthalpies by 0.03 eV per atom and volumes by 2% on average. Its competing phases and elements may have used any of our builds. Put on one zero, their energies agreed within 0.13 meV per atom in nine of ten, but about one magnetic run in fifty ended in another state."}, "notes": ["A learned potential took the relaxation's first steps, and DFT finished it. No distortion of lower symmetry was looked for, except any that an order of spins or orbitals brings, so the crystal may be unstable against one.", "The values with spin–orbit coupling rest on a further run, with no atom moved and the spins started along c. All the others leave it out. In our tests on six compounds, our DFT code and VASP differed by 0.01 eV per atom on average in the coupling's effect on the formation energy.", "The hull is built from a list of measured and predicted phases of these elements, in the same method. Most of those were relaxed by a learned potential and then loosely by DFT, which in a few left the potential's cell as it was.", "The energies of the metals with a U, and of O₂, F₂ and Cl₂, each have a shift that is fitted to measured formation enthalpies.", "The states at the Fermi level are averaged over about 0.1 eV.", "A label such as Cl1 counts that element's sites, in the structure's order.", "Through its 6 Cl, Tl shares edges with 2 Sr, and corners with 6 Fe. Through its 6 Cl, Sr shares edges with 2 Tl, and corners with 6 Fe. Through its 4 Cl, Fe shares corners with 3 Tl and 3 Sr.", "Our list of phases has no other structure of this formula, so none was compared.", "r²SCAN+U+rVV10 can choose the wrong magnetic order, or give one to a crystal that really has none."], "caution": "Some of these results are doubtful; see the notes after them.", "structure": {"cell": {"a": 9.99, "b": 7.27, "c": 9.75, "beta": 95.96}, "sites": [["Tl", "2a", 0, 0, 0], ["Sr", "2c", 0, 0, 0.5], ["Fe", "4i", 0.4111, 0, 0.7436], ["Cl", "4i", 0.2902, 0, 0.5323], ["Cl", "4i", 0.315, 0, 0.9382], ["Cl", "8j", 0.0449, 0.2471, 0.7356]], "relaxed_in": "r²SCAN+U+rVV10 (U = 2.5 eV on Fe)", "before_relaxation": {"source": "a calculated one from the Alexandria database", "space_group": "C2/m", "cell": {"a": 10.942, "b": 7.551, "c": 9.836, "beta": 92.99}, "sites": [["Tl", "2a", 0, 0, 0], ["Sr", "2c", 0, 0, 0.5], ["Fe", "4i", 0.3789, 0, 0.7297], ["Cl", "4i", 0.2665, 0, 0.5312], ["Cl", "4i", 0.2863, 0, 0.923], ["Cl", "8j", 0.0013, 0.2545, 0.7264]]}}, "values": {"formation_energy_eV_per_atom": -1.47, "energy_above_hull_meV_per_atom": 108, "band_gap_eV": 0.0, "states_at_fermi_level_per_eV_per_atom": 0.7, "unenhanced_sommerfeld_coefficient_mJ_per_K2_per_mol_of_atoms": 1.66, "density_g_per_cm3": 3.24, "volume_Å3_per_atom": 29.35, "magnetic_order": "ferromagnetic", "kind_of_order_is_decided_in_this_method": false, "net_moment_μB_per_formula_unit": 9.0, "formation_energy_with_spin_orbit_eV_per_atom": -1.454, "band_gap_with_spin_orbit_eV": 0.0, "states_at_fermi_level_with_spin_orbit_per_eV_per_atom": 0.7, "dimensions_of_bonding": 3, "is_polar": false, "nearest_neighbours_Å": {"Fe–Cl": 2.21, "Sr–Cl": 2.88, "Tl–Cl": 3.21}, "neighbours": {"Tl": "6 Cl (4 at 3.21 and 2 at 3.27 Å)", "Sr": "6 Cl (2 at 2.88 and 4 at 2.91 Å) [SrCl₆ octahedron, angles 76 to 104°]", "Fe": "4 Cl (1 at 2.21 and 3 at 2.28 Å) [FeCl₄ tetrahedron, angles 103 to 123°]", "Cl1": "1 Fe at 2.28 Å and 1 Sr at 2.88 Å", "Cl2": "1 Fe at 2.21 Å and 1 Tl at 3.27 Å (Fe–Cl–Tl 132°)", "Cl3": "1 Fe at 2.28 Å, 1 Sr at 2.91 Å and 1 Tl at 3.21 Å"}, "lowest_mixture_of_other_formulas": [{"formula": "TlFeCl3", "space_group": "Pnma", "share_of_atoms": 0.417, "formation_energy_eV_per_atom": -1.23, "structure_is_by_analogy": true}, {"formula": "FeCl3", "space_group": "R-3", "share_of_atoms": 0.333, "formation_energy_eV_per_atom": -1.054, "structure_is_from": "the Materials Project"}, {"formula": "SrCl2", "space_group": "Pnma", "share_of_atoms": 0.25, "formation_energy_eV_per_atom": -2.857, "structure_is_by_analogy": true}], "energy_above_that_mixture_meV_per_atom": 108}, "notes_on_the_results": {"notes": ["The crystal's relaxation moved far from the starting structure.", "The formation energy is relative to hcp Tl, fcc Sr (ferromagnetic in r²SCAN+rVV10, unlike the real metal; the moments lower that metal by about 8 meV per Sr atom), Fe's fitted energy and Cl₂'s fitted energy.", "The SrCl₂ in the mixture lies 9 meV per atom below a measured form, which is in space group Fm-3m (COD 1541509).", "The magnetic order is undecided, since the lowest states are too close to rank with confidence.", "Occupations of the d shells' natural orbitals, out of 1 for each spin, with U = 2.5 eV on Fe: Fe, majority 1.00 × 4, 0.99 and minority 0.60, 0.15 × 2, 0.13, 0.07.", "The electrons with a U may settle in several states, and this is the lowest that a search found in this cell.", "Its Fermi level lies about 0.2 eV above a gap of about 1.2 eV, with 1 electron between them for every 12 atoms, and about 0.1 eV below a gap of about 1.5 eV, with 1 hole between them for every 12 atoms.", "The crystal comes out as a metal with its U, which suits insulators: a U favours moments, and an order of charges or orbitals that would open a gap can be missed."]}, "run_times": {"relaxation_and_ground_state": ["The learned potential PET-OMat, first guess at the structure, which DFT may not use (12 atoms): 8 s on 4 vCPUs (AMD EPYC).", "Our DFT code, r²SCAN+U+rVV10 single point, 5 runs (12 atoms, spin-polarised): from 8 s to 15 s (both of those: 18 k-points, light settings) on 4 vCPUs, summing to 63 s.", "Our DFT code, r²SCAN+U+rVV10 single point, 23 runs (light settings): from 5 s (12 atoms, 75 k-points, spin-polarised) to 1.8 min (24 atoms, 64 k-points, spin-polarised) on 16 vCPUs, summing to 8.1 min.", "Our DFT code, r²SCAN+U+rVV10 search for the lowest filling of the orbitals, 2 runs (12 atoms, 9 k-points, spin-polarised, light settings): 19 s to 4.7 min each on 4 vCPUs.", "Our DFT code, r²SCAN+U+rVV10 relaxation, 4 runs (spin-polarised): from 17 s (12 atoms, 256 k-points, 2 steps) to 68 s (12 atoms, 100 k-points, 9 steps) on 16 vCPUs, summing to 2.4 min.", "Our DFT code, r²SCAN+U+rVV10 single point with band energies, 2 runs (12 atoms, 256 k-points, spin-polarised): 12 s (bands at 27 k-points) and 20 s (bands at 213 k-points) on 16 vCPUs (AMD EPYC).", "Our DFT code, r²SCAN+U+rVV10 single point with density of states (12 atoms, 63 k-points, 504-point k-mesh for the density of states, spin-polarised): 32 s on 16 vCPUs (Intel Xeon).", "Our DFT code, r²SCAN+U+rVV10+SOC single point with density of states (12 atoms, 63 k-points, 504-point k-mesh for the density of states): 1.7 min on 16 vCPUs (Intel Xeon).", "Together these used 4.0 vCPU-hours."]}}